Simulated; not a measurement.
{"formula": "NaLiNpBr6", "space_group": "P-31c", "property": "band gap", "method": {"name": "HSE06, without phonons or spin–orbit coupling", "program": "dft", "known_error": "We have no test on such magnets, and in our tests on four magnetic dioxides of actinides HSE06 missed the measured gap by 0.3 eV on average."}, "notes": ["Whether the gap is direct is judged in the zone of the magnetic cell, which is twice as large as the crystal's primitive cell and folds its bands.", "Spin–orbit coupling, which is left out, splits a partly filled f shell, and may change this gap markedly.", "The remaining notes are on the crystal's structure and ground state.", "A partly filled 5f shell has several states in r²SCAN, and a calculation can end in one that is up to 0.1 eV per atom above the lowest, with another gap and another ranking of the magnetic orders.", "The ground state's moments on neptunium are the spins alone, without the orbital moments that spin–orbit coupling brings. The real moments on neptunium, and their order, may be quite different, or they may vanish.", "r²SCAN puts the filled 5f levels of neptunium too high and the empty ones too low, so the real gap may be much wider than r²SCAN's, as it was by 1.5 to 2 eV in our tests of three dioxides.", "r²SCAN+rVV10 can choose the wrong magnetic order, or give one to a crystal that really has none."], "caution": "The crystal's structure or ground state is in some doubt; see the notes after the results.", "structure": {"cell": {"a": 6.931, "c": 12.917}, "sites": [["Na", "2b", 0, 0, 0], ["Li", "2c", "1/3", "2/3", 0.25], ["Np", "2d", "2/3", "1/3", 0.25], ["Br", "12i", -0.0039, 0.3487, 0.6283]], "relaxed_in": "r²SCAN+rVV10", "starting_structure": "a calculated one from the Alexandria database"}, "values": {"band_gap_eV": 3.04, "gap_type": "direct", "least_direct_gap_eV": 3.04, "band_gap_with_spin_orbit_eV": null}, "ground_state": {"method": "r²SCAN+rVV10", "program": "dft", "energy_above_hull_meV_per_atom": 0, "band_gap_eV": 1.69, "band_gap_with_spin_orbit_eV": 1.52, "magnetic_order": "antiferromagnetic", "kind_of_order_is_decided_in_this_method": false}, "notes_on_the_results": {"notes": ["HSE06 with spin–orbit coupling isn't set up here for magnets. The change that the coupling makes in r²SCAN+rVV10 would leave a gap of 2.87 eV, but what it does to this partly filled shell there needn't hold in HSE06.", "The remaining notes are on the crystal's structure and ground state.", "The magnetic order is undecided, since the states that were compared may fill their orbitals differently.", "The ground state's band edges weren't searched for again with spin–orbit coupling, so its gap with that may be too wide."]}, "run_times": {"this_property": ["HSE06 single point with band energies, 2 runs (36 atoms, 6 k-points, bands at 8 k-points, spin-polarised): 15 to 26 min each on 32 vCPUs (Intel Xeon).", "PBEsol+U single point, 2 runs (36 atoms, 4 k-points, spin-polarised): 33 s to 2.4 min each on 4 vCPUs (Intel Xeon).", "PBEsol+U search for the lowest filling of the orbitals (36 atoms, 4 k-points, spin-polarised, light settings): 5.5 min on 4 vCPUs (Intel Xeon).", "Together these used 22 vCPU-hours."]}}